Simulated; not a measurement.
{"layers_of": "NH", "formula": "HN", "series": "Only the coverage changes.", "face": "Ni₂Al₃(10-11)", "about": "Part of a network of reactions for the thermal atomic layer deposition of Ni2Al3 on itself. The slab was cut from the crystal at rev-vdW-DF2's lattice (a = 4.023, c = 4.895 Å), and is 8.5 Å thick, with its lowest 56% of atoms held and Al outermost. In rev-vdW-DF2 it had the lowest surface energy of 27 endings of 9 low-index faces that aren't polar, each in its smallest cell, at chemical potentials midway between those of the film's equilibria with its two neighbouring solids. In rev-vdW-DF2's tests of this slab with Cl, CO and an adatom, a finer k-mesh than the energies' moved an energy of adsorption by up to 0.01 eV (0.9%), a wider cell (where the site was the same) by 0.01 eV (0.9%), and more held layers by 0.04 eV (2.9%), where the percentages are of those energies' mean size.", "method": "Plane-wave PAW DFT in our DFT code. rev-vdW-DF2 made the structures and vibrations, from starts that learned potentials proposed, and r²SCAN+rVV10, optB88-vdW and RPBE are single points on those structures. optB88-vdW is close kin to rev-vdW-DF2, so their agreement shows little. RPBE has no dispersion, so it binds large fragments too weakly, to the slab and to each other. A star marks what is adsorbed. Energies are electronic, with no zero-point energy unless they say so. PET-MAD ran with D3 dispersion. The slab is Al60Ni30, with its lowest 50 atoms held, in a cell of 1.21 nm² by 25 Å, with a dipole correction. Its k-mesh is 2×2 shifted for structures and 3×3 for energies, which are extrapolated from a Gaussian smearing of 0.2 eV. Each energy had a search for lower electronic states. rev-vdW-DF2's also tested for a magnet, and the other methods have spin only where it found one. Each layer is the lowest that was found with every copy whole and touching the slab, and with no atom of the slab over about 1.8 Å from its site. It has to repeat with the cell, so an order that doesn't fit is missed. Copies may not come within bonding distance, of about 1.25 single bonds, except by metal, Si or B atoms, or as bare P. Nothing here tests a layer against breaking up, or against a compound of the film.", "known_errors": ["Against 9 binding energies of H, O and small molecules on Ru, Rh and Ir, derived from measurements, the mean absolute error was 0.33 eV (29% of the mean size) in rev-vdW-DF2, 0.49 (43%) in r²SCAN+rVV10, 0.33 (29%) in optB88-vdW and 0.29 (25%) in RPBE. In rev-vdW-DF2, all of them were too strong. RPBE's error is mostly that of NH₃ and two alkanes, which it binds too weakly or not at all. In rev-vdW-DF2, 7 differences between them of over 0.2 eV (0.61 on average) were 25% off, and 100% had the right sign. So rev-vdW-DF2 missed our pass mark (0.2 eV and 25%, with differences under 50% off and 85% right in sign). Trends between faces are barely tested. No measured case had a halogen, a precursor or a large ligand, or was on Mo or a compound.", "Against the 7 densest layers seen in vacuum on Ru and Rh, the mean absolute error was 0.10 of a layer (17% of the mean size) in rev-vdW-DF2, 0.14 (23%) in r²SCAN+rVV10, 0.10 (17%) in optB88-vdW and 0.08 (14%) in RPBE. Ours end where one more molecule binds by under 30 kT, partly at assumed temperatures, and Cl's and Br's were 56% and 31% too dense in rev-vdW-DF2, though slow sticking may limit the measured ones. Against 2 measured falls of binding with coverage on Ru, the mean absolute error was 0.18 eV (41% of the mean size) in rev-vdW-DF2, 0.15 (34%) in r²SCAN+rVV10, 0.18 (40%) in optB88-vdW and 0.07 (16%) in RPBE. So rev-vdW-DF2 met our pass mark (20% in the layers, and 0.2 eV and 50% in the falls). No measured case was of a large ligand, or on Mo or a compound.", "For 42 random fragments and faces, a search twice as long from another seed differed by 0.010 eV a copy on average over 216 counts (4% of their mean change with coverage), and 0.24 at worst, where no atom of the slab had moved by over 0.8 Å. Where one had, it was 0.037 eV a copy on average over 69 counts (11% of their mean change with coverage), and 0.23 at worst.", "In 54 random cases with no spin in the narrower cells, VASP's r²SCAN+rVV10 gave the changes in a copy's mean energy with coverage within 0.011 eV of this program's on average (2.4% of their mean size), and 0.05 eV at worst."], "search": "At each count the learned potential PET-MAD began 64 to 128 relaxations, of ordered and random arrangements and of changes to the lowest. Another learned potential also ranked the lowest, with short anneals. DFT relaxed up to 4 of each count, and a lower one may exist.", "reaction": "NH3(g) → NH* + H2(g)", "how_to_read": "A further copy's energy is the mean for those added since the row before. Structures have z from the clean slab's highest atom. Distances between copies leave out H. Only the last listed copy vibrates, with everything else still, and it needn't be a typical one.", "clean_face_in_rev-vdW-DF2": {"sides_Å": [[11.72, 0.0], [-5.55, 10.32]], "repeats_of_its_smallest_cell": 5, "work_function_eV": 3.87, "highest_atoms_Å": "Ni -1.27 9.65 -1.27; Ni 0.83 1.39 -1.27; Ni 2.19 7.58 -1.27; Ni 5.64 5.52 -1.28; Ni 9.09 3.45 -1.27; Ni 6.43 2.92 -1.21; Ni 2.98 4.98 -1.21; Ni 9.88 0.86 -1.21; Ni -3.93 9.11 -1.21; Ni -0.48 7.05 -1.21; Al 5.34 1.11 0.00; Al 1.90 3.17 0.00; Al 3.25 9.36 0.00; Al 6.70 7.30 0.00; Al -1.56 5.23 0.00; Al 7.98 1.59 -0.06; Al 4.53 3.67 -0.06; Al 5.88 9.85 -0.06; Al -2.38 7.78 -0.06; Al 1.07 5.72 -0.06; Al 0.63 8.89 -0.01; Al 2.72 0.63 0.00; Al 4.08 6.82 0.00; Al 7.53 4.76 -0.01; Al -0.73 2.70 -0.01"}, "layers": [{"copies": 1, "per_nm²": 0.8, "each_further_copy_eV": {"rev-vdW-DF2": -1.26, "r²SCAN+rVV10": -1.33, "optB88-vdW": -1.37, "RPBE": -0.84, "range": "0.53 eV, 44% of their mean size (0.11 eV without RPBE)", "signs": "agree"}, "in_rev-vdW-DF2": {"copies_by_their_bonds": {"N to 3 Al": 1}, "bonds_to_the_slab_Å": {"N–Al": "1.96 to 1.97"}, "mean_bader_charge_e": -1.68, "work_function_eV": 3.68, "largest_move_of_a_slab_atom_Å": 0.41, "the_last_copy's_wavenumbers_cm-1": "342 429 453 672 792 3365", "structure_Å": "N 7.44 -0.14 0.87; H 7.34 -0.06 1.89"}}, {"copies": 3, "per_nm²": 2.5, "each_further_copy_eV": {"rev-vdW-DF2": -1.29, "r²SCAN+rVV10": -1.37, "optB88-vdW": -1.4, "RPBE": -0.84, "range": "0.56 eV, 46% of their mean size (0.11 eV without RPBE)", "signs": "agree"}, "mean_of_all_copies_eV": {"rev-vdW-DF2": -1.28, "r²SCAN+rVV10": -1.35, "optB88-vdW": -1.39, "RPBE": -0.84}, "in_rev-vdW-DF2": {"copies_by_their_bonds": {"N to 3 Al": 2, "N to 4 Al": 1}, "bonds_to_the_slab_Å": {"N–Al": "1.95 to 2.21"}, "to_the_nearest_other_copy_Å": "4.87 to 6.26", "mean_bader_charge_e": -1.7, "work_function_eV": 3.33, "largest_move_of_a_slab_atom_Å": 0.48, "the_last_copy_is_bonded": "N to 4 Al", "the_last_copy's_wavenumbers_cm-1": "243 336 390 762 813 3331", "structure_Å": "N 3.19 2.40 0.89; H 3.31 2.35 1.91; N -2.80 5.98 0.87; H -2.87 6.06 1.89; N 4.73 8.48 0.77; H 4.78 8.49 1.80"}}, {"copies": 5, "per_nm²": 4.1, "each_further_copy_eV": {"rev-vdW-DF2": -1.21, "r²SCAN+rVV10": -1.31, "optB88-vdW": -1.31, "RPBE": -0.73, "range": "0.58 eV, 51% of their mean size (0.10 eV without RPBE)", "signs": "agree"}, "mean_of_all_copies_eV": {"rev-vdW-DF2": -1.25, "r²SCAN+rVV10": -1.34, "optB88-vdW": -1.36, "RPBE": -0.8}, "in_rev-vdW-DF2": {"copies_by_their_bonds": {"N to 3 Al": 3, "N to 4 Al": 2}, "bonds_to_the_slab_Å": {"N–Al": "1.90 to 2.14"}, "to_the_nearest_other_copy_Å": "3.45 to 3.62", "mean_bader_charge_e": -1.72, "work_function_eV": 2.91, "largest_move_of_a_slab_atom_Å": 0.51, "the_last_copy_is_bonded": "N to 4 Al", "the_last_copy's_wavenumbers_cm-1": "270 301 395 775 775 3348", "structure_Å": "N -0.36 4.50 0.90; H -0.22 4.45 1.92; N 5.49 8.01 0.90; H 5.38 8.11 1.92; N -3.51 5.89 0.98; H -3.43 6.02 1.99; N 3.80 2.04 0.79; H 3.78 2.08 1.82; N 6.90 0.18 0.79; H 6.95 0.19 1.82"}}, {"copies": 8, "per_nm²": 6.6, "mean_of_all_copies_eV": {"rev-vdW-DF2": -1.15, "r²SCAN+rVV10": -1.21, "optB88-vdW": -1.28, "RPBE": -0.72}, "in_rev-vdW-DF2": {"copies_by_their_bonds": {"N to 3 Al": 4, "N to 4 Al": 2, "N to 2 Al": 2}, "bonds_to_the_slab_Å": {"N–Al": "1.84 to 2.17"}, "to_the_nearest_other_copy_Å": "3.05 to 3.55", "mean_bader_charge_e": -1.66, "work_function_eV": 2.88, "largest_move_of_a_slab_atom_Å": 1.04, "the_last_copy_is_bonded": "N to 2 Al", "the_last_copy's_wavenumbers_cm-1": "144 198 526 565 836 3411", "structure_Å": "N -3.34 6.71 0.84; H -3.50 6.43 1.82; N -3.79 9.84 1.35; H -3.78 10.09 2.35; N 3.66 2.17 0.80; H 3.68 2.10 1.83; N 0.59 3.96 0.91; H 0.50 4.06 1.92; N 5.27 8.15 0.76; H 5.27 8.13 1.79; N 5.91 4.41 1.53; H 5.96 4.16 2.52; N 6.66 0.42 0.85; H 6.68 0.46 1.88; N -0.83 8.52 1.64; H -0.67 8.34 2.63"}}, {"copies": 10, "per_nm²": 8.3, "mean_of_all_copies_eV": {"rev-vdW-DF2": -1.06, "r²SCAN+rVV10": -1.09, "optB88-vdW": -1.19, "RPBE": -0.61}, "in_rev-vdW-DF2": {"copies_by_their_bonds": {"N to 3 Al": 5, "N to 4 Al": 2, "N to 2 Al": 2, "N to 3 Al and 1 Ni": 1}, "bonds_to_the_slab_Å": {"N–Al": "1.85 to 2.14", "N–Ni": "2.18"}, "to_the_nearest_other_copy_Å": "2.79 to 3.40", "mean_bader_charge_e": -1.64, "work_function_eV": 2.81, "largest_move_of_a_slab_atom_Å": 1.05, "the_last_copy_is_bonded": "N to 4 Al", "the_last_copy's_wavenumbers_cm-1": "366 380 421 788 809 3315", "structure_Å": "N -1.07 7.78 1.46; H -1.09 7.86 2.49; N 8.10 6.65 0.78; H 7.95 6.52 1.80; N 11.10 1.48 1.66; H 11.28 1.67 2.65; N 0.75 4.08 0.83; H 0.80 4.15 1.86; N 6.52 0.13 0.92; H 6.71 0.23 1.93; N 9.54 4.26 0.66; H 9.15 3.87 1.53; N 4.45 5.26 1.54; H 4.19 5.19 2.53; N 5.39 8.63 0.85; H 5.22 8.33 1.82; N -3.58 9.92 1.46; H -3.40 10.15 2.45; N 3.66 2.24 0.78; H 3.57 2.21 1.81"}}, {"copies": 13, "per_nm²": 10.8, "mean_of_all_copies_eV": {"rev-vdW-DF2": -1.01, "r²SCAN+rVV10": -1.05, "optB88-vdW": -1.14, "RPBE": -0.52}, "in_rev-vdW-DF2": {"copies_by_their_bonds": {"N to 3 Al": 8, "N to 2 Al and 1 Ni": 3, "N to 4 Al": 1, "N to 3 Al and 1 Ni": 1}, "bonds_to_the_slab_Å": {"N–Al": "1.87 to 2.10", "N–Ni": "2.04 to 2.29"}, "to_the_nearest_other_copy_Å": "2.82 to 3.11", "mean_bader_charge_e": -1.61, "work_function_eV": 2.44, "largest_move_of_a_slab_atom_Å": 1.05, "the_last_copy_is_bonded": "N to 3 Al", "the_last_copy's_wavenumbers_cm-1": "356 428 481 774 852 3294", "structure_Å": "N -0.37 6.40 0.88; H -0.48 7.08 1.64; N 9.93 3.58 0.57; H 9.15 3.25 1.16; N 5.27 4.85 1.46; H 5.13 4.60 2.45; N 5.23 8.05 0.82; H 5.33 8.12 1.85; N 7.23 2.82 0.94; H 6.49 2.56 1.62; N -2.24 9.79 1.43; H -2.21 9.73 2.46; N 1.10 3.92 1.09; H 1.26 3.83 2.10; N 0.23 0.86 1.50; H 0.09 0.70 2.51; N 2.74 6.88 1.49; H 2.83 6.83 2.52; N 9.21 0.07 0.70; H 9.50 0.43 1.62; N 3.73 2.22 0.80; H 3.62 2.40 1.81; N 0.80 10.40 0.88; H 1.08 10.21 1.85; N 8.17 6.12 0.94; H 8.25 6.32 1.95"}}, {"copies": 14, "per_nm²": 11.6, "mean_of_all_copies_eV": {"rev-vdW-DF2": -0.89, "r²SCAN+rVV10": -0.92, "optB88-vdW": -1.02, "RPBE": -0.39}, "in_rev-vdW-DF2": {"copies_by_their_bonds": {"N to 3 Al": 8, "N to 2 Al and 1 Ni": 4, "N to 3 Al and 1 Ni": 1, "N to 4 Al": 1}, "bonds_to_the_slab_Å": {"N–Al": "1.82 to 2.22", "N–Ni": "2.06 to 2.30"}, "to_the_nearest_other_copy_Å": "2.66 to 3.05", "mean_bader_charge_e": -1.59, "work_function_eV": 2.53, "largest_move_of_a_slab_atom_Å": 1.27, "the_last_copy_is_bonded": "N to 2 Al and 1 Ni", "the_last_copy's_wavenumbers_cm-1": "342 496 611 793 1016 3201", "structure_Å": "N 7.30 8.55 0.58; H 7.85 8.70 1.43; N 2.74 5.67 0.93; H 2.73 5.00 1.72; N 6.06 2.15 0.71; H 6.14 2.52 1.67; N 9.26 6.67 0.79; H 8.90 6.40 1.72; N 3.19 2.41 0.80; H 3.24 2.48 1.83; N 4.50 8.26 1.10; H 4.20 8.36 2.08; N 9.50 1.52 0.98; H 9.55 0.78 1.70; N 1.92 10.05 0.71; H 1.79 10.05 1.72; N 0.06 3.99 0.83; H 0.19 4.18 1.84; N 0.24 7.75 1.33; H 0.57 7.99 2.28; N 0.47 0.77 1.55; H 0.44 0.70 2.58; N -1.95 10.04 1.50; H -1.97 10.19 2.52; N 5.42 4.86 1.44; H 5.32 4.67 2.45; N -2.98 4.07 0.61; H -2.74 3.30 1.25"}}, {"copies": 15, "per_nm²": 12.4, "mean_of_all_copies_eV": {"rev-vdW-DF2": -0.89, "r²SCAN+rVV10": -0.92, "optB88-vdW": -1.06, "RPBE": -0.38}, "in_rev-vdW-DF2": {"copies_by_their_bonds": {"N to 3 Al": 12, "N to 3 Al and 1 Ni": 2, "N to 2 Al": 1}, "bonds_to_the_slab_Å": {"N–Al": "1.82 to 2.15", "N–Ni": "2.23 to 2.24"}, "to_the_nearest_other_copy_Å": "2.61 to 2.88", "mean_bader_charge_e": -1.65, "work_function_eV": 2.93, "largest_move_of_a_slab_atom_Å": 1.71, "the_last_copy_is_bonded": "N to 3 Al and 1 Ni", "the_last_copy's_wavenumbers_cm-1": "352 484 565 736 771 3221", "structure_Å": "N 0.03 0.70 1.42; H -0.19 0.60 2.42; N 10.56 3.78 1.35; H 10.76 3.77 2.36; N 4.79 8.34 0.80; H 4.78 8.42 1.83; N 6.30 0.52 0.69; H 6.47 0.53 1.71; N 7.47 2.97 1.39; H 7.39 2.73 2.38; N 1.98 8.54 1.37; H 1.91 8.92 2.32; N 1.55 2.96 1.16; H 1.41 3.18 2.16; N 0.38 6.04 2.17; H 0.69 5.19 2.64; N 4.47 2.94 0.92; H 4.33 2.70 1.92; N 6.05 5.73 1.39; H 6.10 5.84 2.42; N 3.35 0.32 1.34; H 3.56 0.37 2.35; N 8.85 5.82 1.05; H 8.62 5.98 2.05; N 3.20 5.62 1.41; H 3.44 5.48 2.41; N -0.85 7.93 0.84; H -0.58 7.75 1.83; N 7.62 8.42 0.69; H 7.44 8.64 1.68"}}, {"copies": 16, "per_nm²": 13.2, "mean_of_all_copies_eV": {"rev-vdW-DF2": -0.76, "r²SCAN+rVV10": -0.8, "optB88-vdW": -0.89, "RPBE": -0.23}, "in_rev-vdW-DF2": {"copies_by_their_bonds": {"N to 3 Al": 7, "N to 2 Al and 1 Ni": 3, "N to 4 Al": 2, "N to 3 Al and 1 Ni": 2, "N to 2 Al": 2}, "bonds_to_the_slab_Å": {"N–Al": "1.81 to 2.31", "N–Ni": "2.09 to 2.17"}, "to_the_nearest_other_copy_Å": "2.67 to 2.93", "mean_bader_charge_e": -1.6, "work_function_eV": 2.99, "largest_move_of_a_slab_atom_Å": 1.68, "the_last_copy_is_bonded": "N to 2 Al", "the_last_copy's_wavenumbers_cm-1": "316 463 594 643 846 3333", "structure_Å": "N -2.61 5.80 0.79; H -2.67 5.99 1.81; N 4.50 2.79 0.82; H 4.24 2.48 1.77; N 4.91 8.30 0.64; H 4.86 8.38 1.68; N 1.74 3.11 1.39; H 2.03 2.62 2.24; N 6.76 0.29 0.61; H 6.80 0.20 1.64; N 10.51 3.38 0.28; H 9.86 3.29 1.09; N -1.70 10.43 0.61; H -1.34 9.71 1.25; N 6.38 5.61 1.38; H 6.52 5.71 2.40; N 0.49 0.58 1.46; H 0.30 0.39 2.45; N 2.14 7.98 0.65; H 1.67 7.44 1.39; N 7.90 3.02 1.57; H 7.40 2.90 2.46; N -3.86 8.35 1.02; H -3.81 8.22 2.05; N 3.58 5.64 1.68; H 3.80 5.98 2.63; N 9.51 0.60 0.69; H 9.84 0.97 1.59; N -0.71 7.85 0.68; H -0.33 7.15 1.37; N 0.34 5.61 1.71; H 0.07 5.09 2.55"}}], "denser_layers": "With 17 copies PET-MAD's relaxations left no such layer: two copies came within bonding distance (22 starts); one of the slab's atoms left its site (10 starts). DFT didn't try that count. So the last row is where the search ended, and a real layer may saturate before or after it.", "unevenness": "In rev-vdW-DF2 these counts lie above patches of a thinner and a denser layer: 14 (0.80 eV a cell). Either the copies gather into islands, or the denser layer rebuilds the face, or the cell or the search missed a lower arrangement.", "whether_the_methods_agree_on_further_copies": {"margin_eV": 0.05, "on_each_member's_sign": {"agree": 3, "disagree": 0}, "on_each_pair's_order": {"agree": 1, "disagree": 0, "too_close_to_tell": 2}}, "doubts": ["Some of these results are doubtful; see the notes after them."], "notes_on_the_results": {"doubts": ["With 8, 10, 13, 14, 15, 16 in the cell, atoms of the slab move by up to 1.7 Å, which the listed structures don't show. So those energies include a lifting of atoms or a rebuilding of the face, which wasn't searched for itself. They can lie several eV a cell above the lowest, so no further copy's energy is listed between such a row and the next."]}, "run_times": ["a search for a fragment's layers with the learned potential PET-MAD (130 atoms): 5,001 s on 16 vCPUs (Intel Xeon).", "anneals by molecular dynamics, and relaxations with a learned potential, and not DFT, 9 runs (92 to 122 atoms): 97 to 139 s each on one shared H100.", "relaxations with a learned potential, and not DFT, 9 runs (92 to 122 atoms): 1 to 4 s each on one shared H100.", "rev-vdW-DF2 relaxation of a slab in our DFT code, 35 runs (90 to 122 atoms): 31 to 461 s each on 16 vCPUs (AMD EPYC, Intel Xeon).", "rev-vdW-DF2 single point on a slab in our DFT code, with a search for lower electronic states, 11 runs (90 to 122 atoms): 43 to 650 s each on 16 vCPUs (AMD EPYC, Intel Xeon).", "r²SCAN+rVV10 single point on a slab in our DFT code, with a search for lower electronic states, 10 runs (90 to 122 atoms): 133 to 385 s each on 16 vCPUs (AMD EPYC, Intel Xeon).", "optB88-vdW single point on a slab in our DFT code, with a search for lower electronic states, 10 runs (90 to 122 atoms): 32 to 124 s each on 16 vCPUs (AMD EPYC, Intel Xeon).", "RPBE single point on a slab in our DFT code, with a search for lower electronic states, 10 runs (90 to 122 atoms): 42 to 155 s each on 16 vCPUs (AMD EPYC, Intel Xeon).", "rev-vdW-DF2 force constants of an adsorbate by finite differences in our DFT code, 9 runs (92 to 122 atoms): 215 to 375 s each on 16 vCPUs (AMD EPYC, Intel Xeon)."]}